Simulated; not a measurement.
{"formula": "NiPd3", "space_group": "P6_3/mmc", "property": "relaxed structure and formation energy", "method": {"name": "r²SCAN", "program": "dft", "known_error": "On magnetic metals in our tests, it missed measured formation enthalpies by 0.08 eV per atom and volumes by 2% on average. Its competing phases and elements may have used any of our builds. Put on one zero, their energies agreed within 0.13 meV per atom in nine of ten, but about one magnetic run in fifty ended in another state."}, "notes": ["A learned potential took the relaxation's first steps, and DFT finished it. No distortion of lower symmetry was looked for, except any that an order of spins or orbitals brings, so the crystal may be unstable against one.", "The hull is built from a list of measured and predicted phases of these elements, in the same method. Most of those were relaxed by a learned potential and then loosely by DFT, which in a few left the potential's cell as it was.", "In our tests the cohesive energies of 22 transition metals missed by 0.4 eV per atom on average, and a compound carries its elements' errors in proportion.", "The states at the Fermi level are averaged over about 0.1 eV.", "The formation energy is relative to ferromagnetic fcc Ni and fcc Pd (ferromagnetic in r²SCAN, unlike the real metal; the moments lower that metal by about 10 meV per Pd atom).", "The relaxed crystal is itself among the listed phases, one from the Materials Project.", "r²SCAN can give a metal moments that are too large, or that the real one lacks, and can choose the wrong order."], "caution": "Some of these results are doubtful; see the notes after them.", "values": {"formation_energy_eV_per_atom": 0.036, "energy_above_hull_meV_per_atom": 58, "cohesive_energy_eV_per_atom": 4.2, "band_gap_eV": 0.0, "states_at_fermi_level_per_eV_per_atom": 0.83, "unenhanced_sommerfeld_coefficient_mJ_per_K2_per_mol_of_atoms": 1.96, "density_g_per_cm3": 11.06, "volume_Å3_per_atom": 14.19, "magnetic_order": "ferromagnetic", "kind_of_order_is_decided_in_this_method": true, "net_moment_μB_per_formula_unit": 2.11, "dimensions_of_bonding": 3, "is_polar": false, "nearest_neighbours_Å": {"Pd–Pd": 2.68, "Ni–Pd": 2.7}, "neighbours": {"Ni": "12 Pd (6 at 2.70 and 6 at 2.72 Å) [anticuboctahedron]", "Pd": "8 Pd (2 at 2.68, 4 at 2.73 and 2 at 2.77 Å) and 4 Ni (2 at 2.70 and 2 at 2.72 Å) [anticuboctahedron]"}, "shortest_distances_of_other_pairs_Å": {"Ni–Ni": 3.84}, "lowest_mixture_of_other_formulas": [{"formula": "Ni2Pd5", "space_group": "I4/mmm", "share_of_atoms": 0.583, "formation_energy_eV_per_atom": -0.02, "structure_is_from": "our own calculations"}, {"formula": "NiPd4", "space_group": "I4/mmm", "share_of_atoms": 0.417, "formation_energy_eV_per_atom": -0.016, "structure_is_from": "Alexandria"}], "energy_above_that_mixture_meV_per_atom": 54}, "structure": {"cell": {"a": 5.449, "c": 4.414}, "sites": [["Ni", "2c", "1/3", "2/3", 0.25], ["Pd", "6h", 0.8306, 0.6612, 0.25]], "relaxed_in": "r²SCAN", "before_relaxation": {"source": "a calculated one from the Open Quantum Materials Database", "space_group": "P6_3/mmc", "cell": {"a": 5.448, "c": 4.469}, "sites": [["Ni", "2c", "1/3", "2/3", 0.25], ["Pd", "6h", 0.8309, 0.6618, 0.25]]}}, "notes_on_the_results": {"notes": ["The crystal lies 58 meV per atom above another structure of this formula, one built by analogy with a form of NiPdPt₂, in space group P4/mmm. That structure has a formation energy of −0.023 eV per atom and 14.0 Å³ per atom, and is listed with 4 atoms in its primitive cell. On its own mesh of k-points, that structure's gap is zero in r²SCAN.", "A distortion to a lower symmetry shifts atoms by up to 0.05 Å, which is averaged out in the structure that is given."]}, "run_times": {"relaxation_and_ground_state": ["The learned potential PET-OMat, first guess at the structure, which DFT may not use (8 atoms): 8 s on 4 vCPUs (AMD EPYC).", "r²SCAN single point, 9 runs (8 atoms): from 14 s (576 k-points, light settings) to 44 s (576 k-points, spin-polarised, light settings) on 4 vCPUs (Intel Xeon), summing to 4.5 min.", "r²SCAN single point, 9 runs (spin-polarised): from 10 s (16 atoms, 320 k-points, light settings) to 51 s (16 atoms, 384 k-points, light settings) on 16 vCPUs, summing to 3.8 min.", "r²SCAN relaxation, 5 runs (spin-polarised): from 13 s (8 atoms, 891 k-points, 4 steps) to 44 s (16 atoms, 486 k-points, 6 steps) on 16 vCPUs, summing to 1.9 min.", "r²SCAN single point with band energies (8 atoms, 900 k-points, bands at 247 k-points, spin-polarised): 20 s on 16 vCPUs (Intel Xeon).", "Together these used 1.9 vCPU-hours."]}}